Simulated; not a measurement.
{"formula": "AgGa4", "space_group": "Cmcm", "property": "orbital make-up of the electronic states", "method": {"name": "r²SCAN, with Löwdin's projections of the states", "program": "our DFT code", "known_error": "In our tests on 61 crystals, our DFT code and VASP agreed within 0.05 eV on a centre and 1 point on a share nine times in ten, but another choice of orbitals often changes a share by 10 to 60% of itself, and typically moves a centre by 0.1 eV, or by 0.3 for an early metal's d and 0.7 for a metal's p."}, "notes": ["Our DFT code projects the states on free atoms' orbitals, made orthogonal by Löwdin's method, and our own script averages over energy, so counts and shares are approximate.", "A shell's centre is the mean energy of the middle 80% of its filled states, over all its element's atoms, and its marks are the means around their 10% and 90% points. Its count includes its share of the bonds, so a formally empty shell has one too.", "Energies are from the Fermi level, and states are counted down to −12 eV, or −17 for Ga 4s and Ga 4p. A shell may have gaps between its marks, so its centre is a mean and needn't be a level. Weight in a distant band can pull a mark far out, and the centre too.", "Densities of states are of both spins, and are converged to about 5%, except beside narrow peaks and in dips. Those at the Fermi level are averaged over about 0.1 eV, so beside a steep edge they take in its tail.", "The rest of the states lies in shells that aren't named, such as most elements' outer s, or in no orbital, as between the atoms. Most metals' empty p shells aren't projected on, so their neighbours' counts and shares take in part of that weight."], "structure": {"cell": {"a": 6.225, "b": 13.952, "c": 4.306}, "sites": [["Ag", "4c", 0, 0.0652, 0.25], ["Ga", "8g", 0.2029, 0.7036, 0.25], ["Ga", "8g", 0.2064, 0.4133, 0.25]], "relaxed_in": "r²SCAN", "starting_structure": "a calculated one from the Alexandria database"}, "values": {"filled_shells": {"Ag 4d": {"electrons_per_atom": 9.7, "centre_eV": -5.5, "lower_mark_eV": -6.6, "upper_mark_eV": -4.2}, "Ga 4s": {"electrons_per_atom": 1.2, "centre_eV": -6.07, "lower_mark_eV": -9.8, "upper_mark_eV": -1.6}, "Ga 4p": {"electrons_per_atom": 2.0, "centre_eV": -3.67, "lower_mark_eV": -8.5, "upper_mark_eV": -0.6}}, "states_at_the_fermi_level_per_eV_per_atom": 0.29, "mean_states_per_eV_per_atom_in_ranges_from_the_fermi_level": {"−1.5 to 0 eV": 0.37, "−0.3 to 0 eV": 0.32, "0 to 0.3 eV": 0.29, "0 to 1.5 eV": 0.29}, "shares_at_the_fermi_level_percent": {"Ga 4p": 77, "Ga 4s": 15, "Ag 4d": 4, "the rest": 5}, "states_at_the_fermi_level_per_eV_per_atom_of_its_element": {"Ag 4d": 0.053, "Ga 4s": 0.053, "Ga 4p": 0.28}}, "ground_state": {"method": "r²SCAN", "program": "our DFT code", "energy_above_hull_meV_per_atom": 65, "magnetic_order": "none"}, "notes_on_the_results": {"notes": ["Within 1.5 eV of the Fermi level the density of states, per eV and atom and averaged over about 0.1 eV, is highest (0.42) at −1.10 eV. Within 1.5 eV of the Fermi level it is lowest (0.27) at +0.70 eV."]}, "run_times": {"this_property": ["Our DFT code, r²SCAN single point with density of states (10 atoms, 288 k-points, 2,160-point k-mesh for the density of states): 49 s on 16 vCPUs (Intel Xeon)."]}}